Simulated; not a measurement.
{"material": "amorphous Zn₀.₈Si₀.₂O₁.₂ on GaN", "family": "amorphous insulators on GaN and silicon carbide", "design": {"channel": "GaN", "host": "Zn", "guest": "Si", "share": 0.2, "nitrogen": 0}, "what": "one periodic stack of amorphous Zn₀.₈Si₀.₂O₁.₂ and GaN(0001), with two interfaces", "formula": "Ga120Zn52H18N120O87Si13", "method": "Quenched from the melt with the learned potential PET-MAD, and partly relaxed in r²SCAN with the channel's inner planes held. The barriers use this stack's line-up, HSE06 edges for the channel, and dielectric-dependent PBE0 edges for the vibrating glass. The channel is two mirrored halves, whose backs are capped with hydrogen and face each other across a gap.", "check_against_measurements": {"summary": "Barriers for holes were compared with 18 photoemission values from three groups, mostly of simple oxides on GaN. A change of insulator within one group's values was 0.63 eV off, against 1.03 eV for predicting no change, but among the metal oxides alone it was hardly better than predicting no change. Barriers for electrons failed the same check (1.6 eV off, no better than no change), and oxynitrides, the interface's own dipole and the other properties are unchecked.", "properties": {"barrier for holes": {"bar": "missed, with an error in a change of 0.63 eV, where 0.5 was allowed and predicting no change gives 1.03", "least_change_taken_as_resolved": "0.65 eV"}}, "failed": {"barrier for electrons": "an error in a change of 1.63 eV, against a bar of 0.50 and 1.60 for predicting no change"}}, "known_limit": "Against 12 measured cases on GaN and SiC, ten of this method's conduction edges were within about 0.8 eV, as often high as low. MgO's was about 3 eV too low, and that of an oxide of Al and Ti 1.5 eV too high. So a change in the barrier for electrons between insulators was no better than predicting none.", "caveats": ["By our own rule, a cell is partly crystallised if its cations' strongest Bragg peak is over half a perfect crystal's. Glassy ones have 0.15 to 0.4 of it, and some lie between.", "The hybrid's gaps of these glasses can miss those of real films by about 2 eV either way. Silica's is 9.9 eV against a measured 8.9 (Afanas'ev and Stesmans, 2000), and MgO's barriers on GaN are 2.3 eV for holes and 0.1 for electrons, against a measured 1.2 and 2.8 (Supardan and colleagues, 2019)."], "against_photoemission": "This very pair wasn't compared. In the check's ZnO on GaN, the barrier for holes is 0.71 eV below one group's measured value. This design may miss by another amount.", "quench_ps": 14.1, "partly_crystallised": false, "strongest_bragg_peak_of_the_cations": 0.16, "barriers_ev": {"electrons": 0.428, "holes": 0.813}, "r2scan_gap_at_one_k_point_ev": 2.037, "largest_force_left_ev_angstrom": 0.069, "structure_from_learned_potential": {"lattice_angstrom": [[9.567, 5.524, 0.0], [-9.567, 5.524, 0.0], [0.0, 0.0, 50.033]], "sites_fractional": [["Ga", 0.0016, 0.4995, 0.5586], ["Ga", 0.1634, 0.8373, 0.5608], ["Ga", 0.9989, 0.9983, 0.5608], ["Ga", 0.1676, 0.3335, 0.5597], ["Ga", 0.336, 0.6702, 0.5614], ["Ga", 0.3363, 0.1709, 0.5601], ["Ga", 0.495, 0.4997, 0.5619], ["Ga", 0.6669, 0.8355, 0.5613], ["Ga", 0.503, 0.0033, 0.561], ["Ga", 0.6647, 0.3356, 0.5611], ["Ga", 0.8288, 0.6636, 0.5598], ["Ga", 0.8348, 0.1684, 0.5584], ["N", 0.1672, 0.6707, 0.5489], ["N", 0.3341, 0.0007, 0.5483], ["N", 0.166, 0.1657, 0.5482], ["N", 0.331, 0.5019, 0.548], ["N", 0.502, 0.8374, 0.5479], ["N", 0.5017, 0.3383, 0.5473], ["N", 0.6625, 0.6669, 0.5483], ["N", 0.8348, 0.0009, 0.5478], ["N", 0.6674, 0.1697, 0.548], ["N", 0.8339, 0.4985, 0.5476], ["N", 0.9967, 0.8312, 0.5476], ["N", 0.0022, 0.334, 0.5466], ["Ga", 0.1675, 0.6679, 0.5092], ["Ga", 0.3337, 0.0, 0.5091], ["Ga", 0.1664, 0.1662, 0.509], ["Ga", 0.3336, 0.5005, 0.509], ["Ga", 0.5006, 0.834, 0.5091], ["Ga", 0.5006, 0.3346, 0.5088], ["Ga", 0.6656, 0.6665, 0.5093], ["Ga", 0.8335, 0.9994, 0.5088], ["Ga", 0.6662, 0.1672, 0.5088], ["Ga", 0.8328, 0.4995, 0.5087], ["Ga", 0.9997, 0.833, 0.5087], ["Ga", 0.0006, 0.3333, 0.508], ["N", 0.0, 0.5, 0.4961], ["N", 0.1667, 0.8333, 0.4961], ["N", 0.0, 0.0, 0.4961], ["N", 0.1667, 0.3333, 0.4961], ["N", 0.3333, 0.6667, 0.4961], ["N", 0.3333, 0.1667, 0.4961], ["N", 0.5, 0.5, 0.4961], ["N", 0.6667, 0.8333, 0.4961], ["N", 0.5, 0.0, 0.4961], ["N", 0.6667, 0.3333, 0.4961], ["N", 0.8333, 0.6667, 0.4961], ["N", 0.8333, 0.1667, 0.4961], ["Ga", 0.0, 0.5, 0.457], ["Ga", 0.1667, 0.8333, 0.457], ["Ga", 0.0, 0.0, 0.457], ["Ga", 0.1667, 0.3333, 0.457], ["Ga", 0.3333, 0.6667, 0.457], ["Ga", 0.3333, 0.1667, 0.457], ["Ga", 0.5, 0.5, 0.457], ["Ga", 0.6667, 0.8333, 0.457], ["Ga", 0.5, 0.0, 0.457], ["Ga", 0.6667, 0.3333, 0.457], ["Ga", 0.8333, 0.6667, 0.457], ["Ga", 0.8333, 0.1667, 0.457], ["N", 0.1667, 0.6667, 0.4442], ["N", 0.3333, 1.0, 0.4442], ["N", 0.1667, 0.1667, 0.4442], ["N", 0.3333, 0.5, 0.4442], ["N", 0.5, 0.8333, 0.4442], ["N", 0.5, 0.3333, 0.4442], ["N", 0.6667, 0.6667, 0.4442], ["N", 0.8333, 1.0, 0.4442], ["N", 0.6667, 0.1667, 0.4442], ["N", 0.8333, 0.5, 0.4442], ["N", 0.0, 0.8333, 0.4442], ["N", 1.0, 0.3333, 0.4442], ["Ga", 0.1667, 0.6667, 0.4051], ["Ga", 0.3333, 1.0, 0.4051], ["Ga", 0.1667, 0.1667, 0.4051], ["Ga", 0.3333, 0.5, 0.4051], ["Ga", 0.5, 0.8333, 0.4051], ["Ga", 0.5, 0.3333, 0.4051], ["Ga", 0.6667, 0.6667, 0.4051], ["Ga", 0.8333, 1.0, 0.4051], ["Ga", 0.6667, 0.1667, 0.4051], ["Ga", 0.8333, 0.5, 0.4051], ["Ga", 0.0, 0.8333, 0.4051], ["Ga", 1.0, 0.3333, 0.4051], ["N", 0.0, 0.5, 0.3923], ["N", 0.1667, 0.8333, 0.3923], ["N", 0.0, 0.0, 0.3923], ["N", 0.1667, 0.3333, 0.3923], ["N", 0.3333, 0.6667, 0.3923], ["N", 0.3333, 0.1667, 0.3923], ["N", 0.5, 0.5, 0.3923], ["N", 0.6667, 0.8333, 0.3923], ["N", 0.5, 0.0, 0.3923], ["N", 0.6667, 0.3333, 0.3923], ["N", 0.8333, 0.6667, 0.3923], ["N", 0.8333, 0.1667, 0.3923], ["Ga", 0.0, 0.5, 0.3531], ["Ga", 0.1667, 0.8333, 0.3531], ["Ga", 0.0, 0.0, 0.3531], ["Ga", 0.1667, 0.3333, 0.3531], ["Ga", 0.3333, 0.6667, 0.3531], ["Ga", 0.3333, 0.1667, 0.3531], ["Ga", 0.5, 0.5, 0.3531], ["Ga", 0.6667, 0.8333, 0.3531], ["Ga", 0.5, 0.0, 0.3531], ["Ga", 0.6667, 0.3333, 0.3531], ["Ga", 0.8333, 0.6667, 0.3531], ["Ga", 0.8333, 0.1667, 0.3531], ["N", 0.1667, 0.6667, 0.3404], ["N", 0.3333, 1.0, 0.3404], ["N", 0.1667, 0.1667, 0.3404], ["N", 0.3333, 0.5, 0.3404], ["N", 0.5, 0.8333, 0.3404], ["N", 0.5, 0.3333, 0.3404], ["N", 0.6667, 0.6667, 0.3404], ["N", 0.8333, 1.0, 0.3404], ["N", 0.6667, 0.1667, 0.3404], ["N", 0.8333, 0.5, 0.3404], ["N", 0.0, 0.8333, 0.3404], ["N", 1.0, 0.3333, 0.3404], ["H", 0.3333, 1.0, 0.32], ["H", 0.1667, 0.1667, 0.32], ["H", 0.3333, 0.5, 0.32], ["H", 0.5, 0.8333, 0.32], ["H", 0.6667, 0.6667, 0.32], ["H", 0.6667, 0.1667, 0.32], ["H", 0.8333, 0.5, 0.32], ["H", 0.0, 0.8333, 0.32], ["H", 1.0, 0.3333, 0.32], ["Ga", 0.9974, 0.4985, 0.001], ["Ga", 0.1723, 0.8361, 0.9992], ["Ga", 0.9992, 0.9977, 0.9986], ["Ga", 0.1703, 0.3293, 0.0001], ["Ga", 0.3277, 0.6626, 0.9999], ["Ga", 0.3335, 0.1639, 0.0012], ["Ga", 0.4985, 0.5003, 0.9996], ["Ga", 0.6644, 0.8282, 0.9991], ["Ga", 0.5004, 0.9985, 0.0024], ["Ga", 0.6648, 0.3318, 0.0018], ["Ga", 0.8351, 0.663, 0.0008], ["Ga", 0.8337, 0.1648, 0.9988], ["N", 0.1639, 0.6672, 0.0126], ["N", 0.3346, 0.9985, 0.0139], ["N", 0.1653, 0.1597, 0.0134], ["N", 0.3328, 0.4992, 0.0131], ["N", 0.4989, 0.8294, 0.0125], ["N", 0.4978, 0.3338, 0.013], ["N", 0.6683, 0.6653, 0.0121], ["N", 0.8309, 0.9956, 0.0121], ["N", 0.6681, 0.1651, 0.013], ["N", 0.8328, 0.4984, 0.0145], ["N", 0.0021, 0.8313, 0.0115], ["N", 0.0011, 0.3315, 0.0117], ["Ga", 0.1665, 0.6672, 0.0517], ["Ga", 0.3331, 0.9997, 0.0525], ["Ga", 0.1662, 0.1654, 0.052], ["Ga", 0.3332, 0.4997, 0.0518], ["Ga", 0.5001, 0.8323, 0.0518], ["Ga", 0.4995, 0.3337, 0.052], ["Ga", 0.6668, 0.6666, 0.0516], ["Ga", 0.8332, 0.9993, 0.0513], ["Ga", 0.6676, 0.1666, 0.0521], ["Ga", 0.8336, 0.5003, 0.0527], ["Ga", 0.0008, 0.8337, 0.0513], ["Ga", 0.0002, 0.3328, 0.0514], ["N", 0.0, 0.5, 0.0647], ["N", 0.1667, 0.8333, 0.0647], ["N", 0.0, 0.0, 0.0647], ["N", 0.1667, 0.3333, 0.0647], ["N", 0.3333, 0.6667, 0.0647], ["N", 0.3333, 0.1667, 0.0647], ["N", 0.5, 0.5, 0.0647], ["N", 0.6667, 0.8333, 0.0647], ["N", 0.5, 0.0, 0.0647], ["N", 0.6667, 0.3333, 0.0647], ["N", 0.8333, 0.6667, 0.0647], ["N", 0.8333, 0.1667, 0.0647], ["Ga", 0.0, 0.5, 0.1038], ["Ga", 0.1667, 0.8333, 0.1038], ["Ga", 0.0, 0.0, 0.1038], ["Ga", 0.1667, 0.3333, 0.1038], ["Ga", 0.3333, 0.6667, 0.1038], ["Ga", 0.3333, 0.1667, 0.1038], ["Ga", 0.5, 0.5, 0.1038], ["Ga", 0.6667, 0.8333, 0.1038], ["Ga", 0.5, 0.0, 0.1038], ["Ga", 0.6667, 0.3333, 0.1038], ["Ga", 0.8333, 0.6667, 0.1038], ["Ga", 0.8333, 0.1667, 0.1038], ["N", 0.1667, 0.6667, 0.1166], ["N", 0.3333, 1.0, 0.1166], ["N", 0.1667, 0.1667, 0.1166], ["N", 0.3333, 0.5, 0.1166], ["N", 0.5, 0.8333, 0.1166], ["N", 0.5, 0.3333, 0.1166], ["N", 0.6667, 0.6667, 0.1166], ["N", 0.8333, 1.0, 0.1166], ["N", 0.6667, 0.1667, 0.1166], ["N", 0.8333, 0.5, 0.1166], ["N", 0.0, 0.8333, 0.1166], ["N", 1.0, 0.3333, 0.1166], ["Ga", 0.1667, 0.6667, 0.1557], ["Ga", 0.3333, 1.0, 0.1557], ["Ga", 0.1667, 0.1667, 0.1557], ["Ga", 0.3333, 0.5, 0.1557], ["Ga", 0.5, 0.8333, 0.1557], ["Ga", 0.5, 0.3333, 0.1557], ["Ga", 0.6667, 0.6667, 0.1557], ["Ga", 0.8333, 1.0, 0.1557], ["Ga", 0.6667, 0.1667, 0.1557], ["Ga", 0.8333, 0.5, 0.1557], ["Ga", 0.0, 0.8333, 0.1557], ["Ga", 1.0, 0.3333, 0.1557], ["N", 0.0, 0.5, 0.1685], ["N", 0.1667, 0.8333, 0.1685], ["N", 0.0, 0.0, 0.1685], ["N", 0.1667, 0.3333, 0.1685], ["N", 0.3333, 0.6667, 0.1685], ["N", 0.3333, 0.1667, 0.1685], ["N", 0.5, 0.5, 0.1685], ["N", 0.6667, 0.8333, 0.1685], ["N", 0.5, 0.0, 0.1685], ["N", 0.6667, 0.3333, 0.1685], ["N", 0.8333, 0.6667, 0.1685], ["N", 0.8333, 0.1667, 0.1685], ["Ga", 0.0, 0.5, 0.2076], ["Ga", 0.1667, 0.8333, 0.2076], ["Ga", 0.0, 0.0, 0.2076], ["Ga", 0.1667, 0.3333, 0.2076], ["Ga", 0.3333, 0.6667, 0.2076], ["Ga", 0.3333, 0.1667, 0.2076], ["Ga", 0.5, 0.5, 0.2076], ["Ga", 0.6667, 0.8333, 0.2076], ["Ga", 0.5, 0.0, 0.2076], ["Ga", 0.6667, 0.3333, 0.2076], ["Ga", 0.8333, 0.6667, 0.2076], ["Ga", 0.8333, 0.1667, 0.2076], ["N", 0.1667, 0.6667, 0.2204], ["N", 0.3333, 1.0, 0.2204], ["N", 0.1667, 0.1667, 0.2204], ["N", 0.3333, 0.5, 0.2204], ["N", 0.5, 0.8333, 0.2204], ["N", 0.5, 0.3333, 0.2204], ["N", 0.6667, 0.6667, 0.2204], ["N", 0.8333, 1.0, 0.2204], ["N", 0.6667, 0.1667, 0.2204], ["N", 0.8333, 0.5, 0.2204], ["N", 0.0, 0.8333, 0.2204], ["N", 1.0, 0.3333, 0.2204], ["H", 0.3333, 1.0, 0.2408], ["H", 0.1667, 0.1667, 0.2408], ["H", 0.3333, 0.5, 0.2408], ["H", 0.5, 0.8333, 0.2408], ["H", 0.6667, 0.6667, 0.2408], ["H", 0.6667, 0.1667, 0.2408], ["H", 0.8333, 0.5, 0.2408], ["H", 0.0, 0.8333, 0.2408], ["H", 1.0, 0.3333, 0.2408], ["O", 0.9217, 0.1324, 0.7872], ["O", 0.233, 0.8248, 0.8705], ["Zn", 0.2702, 0.9794, 0.8467], ["O", 0.9984, 0.3296, 0.6391], ["Si", 0.9972, 0.3215, 0.6073], ["Zn", 0.7926, 0.7044, 0.8301], ["Si", 0.0847, 0.9248, 0.6175], ["Zn", 0.3112, 0.0434, 0.7945], ["O", 0.0661, 0.3415, 0.6898], ["O", 0.6241, 0.6614, 0.8072], ["O", 0.6732, 0.8739, 0.7603], ["Zn", 0.6755, 0.913, 0.8587], ["O", 0.1916, 0.8566, 0.8127], ["O", 0.8023, 0.2668, 0.8131], ["O", 0.5858, 0.4578, 0.6919], ["Si", 0.2814, 0.7342, 0.6652], ["O", 0.4815, 0.1681, 0.6549], ["Zn", 0.6602, 0.5419, 0.7821], ["O", 0.9666, 0.8074, 0.6373], ["Zn", 0.3954, 0.7694, 0.8815], ["Zn", 0.3524, 0.3267, 0.9483], ["Zn", 0.5796, 0.9828, 0.7564], ["O", 0.4669, 0.4906, 0.5985], ["O", 0.5466, 0.722, 0.718], ["Zn", 0.7404, 0.5461, 0.7203], ["O", 0.261, 0.3241, 0.718], ["O", 0.1882, 0.3759, 0.877], ["O", 0.8128, 0.4257, 0.7333], ["Zn", 0.2413, 0.7231, 0.8285], ["O", 0.034, 0.1566, 0.9069], ["O", 0.3962, 0.8195, 0.7419], ["O", 0.1658, 0.8588, 0.5989], ["O", 0.1853, 0.2992, 0.965], ["O", 0.6368, 0.8082, 0.9607], ["Zn", 0.2757, 0.2638, 0.6202], ["O", 0.4925, 0.0, 0.9644], ["Zn", 0.0082, 0.1766, 0.9469], ["Si", 0.6934, 0.7866, 0.7357], ["Zn", 0.0814, 0.4061, 0.8495], ["O", 0.2112, 0.8865, 0.9618], ["O", 0.5706, 0.9512, 0.8835], ["O", 0.9944, 0.9669, 0.5973], ["O", 0.9256, 0.891, 0.7903], ["Zn", 0.7978, 0.7902, 0.6164], ["Zn", 0.4802, 0.6069, 0.8343], ["Zn", 0.6579, 0.9884, 0.9521], ["Zn", 0.1321, 0.1614, 0.8369], ["O", 0.6609, 0.3432, 0.5984], ["O", 0.5058, 0.0606, 0.7799], ["Zn", 0.6017, 0.2109, 0.8059], ["O", 0.2703, 0.5677, 0.7159], ["Zn", 0.7211, 0.8548, 0.7961], ["Zn", 0.4409, 0.6499, 0.9431], ["Zn", 0.3911, 0.4831, 0.889], ["O", 0.2335, 0.1222, 0.8614], ["Zn", 0.146, 0.5686, 0.9403], ["O", 0.9892, 0.209, 0.8359], ["Zn", 0.6397, 0.3401, 0.67], ["O", 0.3108, 0.3574, 0.6535], ["O", 0.5781, 0.2716, 0.8789], ["O", 0.3799, 0.3224, 0.911], ["Zn", 0.2802, 0.0534, 0.6671], ["Zn", 0.953, 0.656, 0.6612], ["Si", 0.7179, 0.2655, 0.7206], ["O", 0.0706, 0.3841, 0.9267], ["Zn", 0.9705, 0.8789, 0.7014], ["O", 0.5153, 0.0167, 0.5989], ["O", 0.2822, 0.0487, 0.7548], ["O", 0.8104, 0.6371, 0.596], ["O", 0.4674, 0.46, 0.8553], ["Zn", 0.5973, 0.4051, 0.9047], ["O", 0.8568, 0.6838, 0.6919], ["Zn", 0.6943, 0.0163, 0.6143], ["Zn", 0.3912, 0.3769, 0.6875], ["Si", 0.4022, 0.7263, 0.7175], ["O", 0.8279, 0.1445, 0.962], ["O", 0.8561, 0.1836, 0.5959], ["O", 0.8482, 0.606, 0.8065], ["O", 0.1643, 0.0028, 0.6981], ["O", 0.4012, 0.7191, 0.8432], ["Zn", 0.8719, 0.2285, 0.6682], ["Zn", 0.058, 0.8982, 0.9418], ["O", 0.4295, 0.1353, 0.8274], ["O", 0.1863, 0.058, 0.6356], ["O", 0.103, 0.6518, 0.9103], ["O", 0.1387, 0.3215, 0.5972], ["Zn", 0.2042, 0.1251, 0.7288], ["O", 0.3416, 0.8828, 0.6483], ["Zn", 0.6892, 0.6318, 0.671], ["Zn", 0.0184, 0.7663, 0.7899], ["Zn", 0.0069, 0.5222, 0.745], ["O", 0.7567, 0.2776, 0.6888], ["Zn", 0.4888, 0.2049, 0.7567], ["O", 0.3648, 0.1576, 0.9642], ["O", 0.7698, 0.8047, 0.8578], ["O", 0.3522, 0.1874, 0.596], ["Zn", 0.8037, 0.7091, 0.8861], ["O", 0.9882, 0.99, 0.9619], ["O", 0.0735, 0.7049, 0.7575], ["Zn", 0.1816, 0.4268, 0.6575], ["O", 0.086, 0.5361, 0.8257], ["O", 0.4951, 0.5143, 0.9624], ["Zn", 0.4533, 0.6365, 0.6212], ["O", 0.7687, 0.4947, 0.6461], ["O", 0.3841, 0.031, 0.9192], ["O", 0.6815, 0.8533, 0.598], ["O", 0.9923, 0.4618, 0.5961], ["O", 0.9404, 0.3316, 0.8807], ["Si", 0.3658, 0.0203, 0.9506], ["O", 0.972, 0.5115, 0.9642], ["O", 0.8293, 0.6396, 0.9625], ["Zn", 0.9195, 0.1693, 0.7453], ["O", 0.7452, 0.1503, 0.7363], ["O", 0.1203, 0.6668, 0.6721], ["O", 0.6862, 0.3585, 0.9661], ["Zn", 0.6787, 0.6594, 0.9455], ["Zn", 0.4995, 0.1775, 0.6144], ["Zn", 0.6266, 0.5039, 0.6166], ["O", 0.9444, 0.6607, 0.874], ["O", 0.7322, 0.9967, 0.8225], ["O", 0.069, 0.8809, 0.9049], ["O", 0.7031, 0.6514, 0.7475], ["Si", 0.0942, 0.7625, 0.8903], ["O", 0.5832, 0.3484, 0.7832], ["Zn", 0.5352, 0.0235, 0.6602], ["O", 0.6547, 0.603, 0.9093], ["O", 0.0588, 0.3761, 0.7417], ["O", 0.796, 0.463, 0.9213], ["Si", 0.8575, 0.1542, 0.8157], ["Zn", 0.2089, 0.1582, 0.8975], ["Si", 0.1626, 0.3977, 0.7163], ["O", 0.3488, 0.6935, 0.5975], ["O", 0.7142, 0.0627, 0.6513], ["O", 0.043, 0.092, 0.7505], ["Si", 0.0569, 0.3121, 0.8984], ["O", 0.6286, 0.6644, 0.6389], ["O", 0.3945, 0.639, 0.9067], ["Zn", 0.4523, 0.281, 0.8523], ["Zn", 0.926, 0.4843, 0.8944], ["Si", 0.8216, 0.4873, 0.9528], ["O", 0.302, 0.6573, 0.9639], ["Zn", 0.3342, 0.8472, 0.6101], ["Zn", 0.9007, 0.4726, 0.8156], ["O", 0.5545, 0.2168, 0.7216], ["O", 0.8219, 0.8909, 0.7173], ["Zn", 0.5294, 0.094, 0.8911], ["O", 0.1613, 0.1241, 0.8005], ["Zn", 0.8498, 0.4911, 0.612], ["Zn", 0.2498, 0.8635, 0.7479], ["O", 0.3157, 0.623, 0.6507], ["O", 0.3921, 0.8043, 0.6906], ["Si", 0.0218, 0.0562, 0.7822]]}, "structure_after_r2scan": {"lattice_angstrom": [[9.567, 5.524, 0.0], [-9.567, 5.524, 0.0], [0.0, 0.0, 50.033]], "sites_fractional": [["Ga", 0.0024, 0.4985, 0.5593], ["Ga", 0.1642, 0.8372, 0.5607], ["Ga", 0.999, 0.997, 0.5607], ["Ga", 0.168, 0.3325, 0.5598], ["Ga", 0.3366, 0.6689, 0.5615], ["Ga", 0.3378, 0.1701, 0.5601], ["Ga", 0.4946, 0.4976, 0.5624], ["Ga", 0.6669, 0.8356, 0.5617], ["Ga", 0.5037, 0.0034, 0.561], ["Ga", 0.6658, 0.3353, 0.5616], ["Ga", 0.83, 0.6629, 0.56], ["Ga", 0.8357, 0.1679, 0.559], ["N", 0.1675, 0.6698, 0.5491], ["N", 0.3347, 0.0002, 0.5481], ["N", 0.1664, 0.1647, 0.5483], ["N", 0.3317, 0.5006, 0.5481], ["N", 0.5023, 0.8367, 0.5479], ["N", 0.5032, 0.3381, 0.5474], ["N", 0.6626, 0.666, 0.5487], ["N", 0.8352, 0.0007, 0.5479], ["N", 0.669, 0.17, 0.5482], ["N", 0.8352, 0.4979, 0.5479], ["N", 0.9973, 0.8305, 0.5474], ["N", 0.0028, 0.3336, 0.5468], ["Ga", 0.1673, 0.6676, 0.5094], ["Ga", 0.3338, 0.0, 0.5091], ["Ga", 0.1666, 0.1662, 0.5091], ["Ga", 0.3338, 0.5004, 0.5091], ["Ga", 0.5007, 0.834, 0.5092], ["Ga", 0.5009, 0.3348, 0.509], ["Ga", 0.6653, 0.6664, 0.5095], ["Ga", 0.8334, 0.9994, 0.509], ["Ga", 0.6665, 0.1673, 0.509], ["Ga", 0.8331, 0.4993, 0.5089], ["Ga", 0.9997, 0.8328, 0.5087], ["Ga", 0.0006, 0.3334, 0.5082], ["N", 0.0, 0.5, 0.4961], ["N", 0.1667, 0.8333, 0.4961], ["N", 0.0, 0.0, 0.4961], ["N", 0.1667, 0.3333, 0.4961], ["N", 0.3333, 0.6667, 0.4961], ["N", 0.3333, 0.1667, 0.4961], ["N", 0.5, 0.5, 0.4961], ["N", 0.6667, 0.8333, 0.4961], ["N", 0.5, 0.0, 0.4961], ["N", 0.6667, 0.3333, 0.4961], ["N", 0.8333, 0.6667, 0.4961], ["N", 0.8333, 0.1667, 0.4961], ["Ga", 0.0, 0.5, 0.457], ["Ga", 0.1667, 0.8333, 0.457], ["Ga", 0.0, 0.0, 0.457], ["Ga", 0.1667, 0.3333, 0.457], ["Ga", 0.3333, 0.6667, 0.457], ["Ga", 0.3333, 0.1667, 0.457], ["Ga", 0.5, 0.5, 0.457], ["Ga", 0.6667, 0.8333, 0.457], ["Ga", 0.5, 0.0, 0.457], ["Ga", 0.6667, 0.3333, 0.457], ["Ga", 0.8333, 0.6667, 0.457], ["Ga", 0.8333, 0.1667, 0.457], ["N", 0.1667, 0.6667, 0.4442], ["N", 0.3333, 1.0, 0.4442], ["N", 0.1667, 0.1667, 0.4442], ["N", 0.3333, 0.5, 0.4442], ["N", 0.5, 0.8333, 0.4442], ["N", 0.5, 0.3333, 0.4442], ["N", 0.6667, 0.6667, 0.4442], ["N", 0.8333, 1.0, 0.4442], ["N", 0.6667, 0.1667, 0.4442], ["N", 0.8333, 0.5, 0.4442], ["N", 0.0, 0.8333, 0.4442], ["N", 1.0, 0.3333, 0.4442], ["Ga", 0.1667, 0.6667, 0.4051], ["Ga", 0.3333, 1.0, 0.4051], ["Ga", 0.1667, 0.1667, 0.4051], ["Ga", 0.3333, 0.5, 0.4051], ["Ga", 0.5, 0.8333, 0.4051], ["Ga", 0.5, 0.3333, 0.4051], ["Ga", 0.6667, 0.6667, 0.4051], ["Ga", 0.8333, 1.0, 0.4051], ["Ga", 0.6667, 0.1667, 0.4051], ["Ga", 0.8333, 0.5, 0.4051], ["Ga", 0.0, 0.8333, 0.4051], ["Ga", 1.0, 0.3333, 0.4051], ["N", 0.0, 0.5, 0.3923], ["N", 0.1667, 0.8333, 0.3923], ["N", 0.0, 0.0, 0.3923], ["N", 0.1667, 0.3333, 0.3923], ["N", 0.3333, 0.6667, 0.3923], ["N", 0.3333, 0.1667, 0.3923], ["N", 0.5, 0.5, 0.3923], ["N", 0.6667, 0.8333, 0.3923], ["N", 0.5, 0.0, 0.3923], ["N", 0.6667, 0.3333, 0.3923], ["N", 0.8333, 0.6667, 0.3923], ["N", 0.8333, 0.1667, 0.3923], ["Ga", 0.0, 0.5, 0.3531], ["Ga", 0.1667, 0.8333, 0.3531], ["Ga", 0.0, 0.0, 0.3531], ["Ga", 0.1667, 0.3333, 0.3531], ["Ga", 0.3333, 0.6667, 0.3531], ["Ga", 0.3333, 0.1667, 0.3531], ["Ga", 0.5, 0.5, 0.3531], ["Ga", 0.6667, 0.8333, 0.3531], ["Ga", 0.5, 0.0, 0.3531], ["Ga", 0.6667, 0.3333, 0.3531], ["Ga", 0.8333, 0.6667, 0.3531], ["Ga", 0.8333, 0.1667, 0.3531], ["N", 0.1667, 0.6667, 0.3404], ["N", 0.3333, 1.0, 0.3404], ["N", 0.1667, 0.1667, 0.3404], ["N", 0.3333, 0.5, 0.3404], ["N", 0.5, 0.8333, 0.3404], ["N", 0.5, 0.3333, 0.3404], ["N", 0.6667, 0.6667, 0.3404], ["N", 0.8333, 1.0, 0.3404], ["N", 0.6667, 0.1667, 0.3404], ["N", 0.8333, 0.5, 0.3404], ["N", 0.0, 0.8333, 0.3404], ["N", 1.0, 0.3333, 0.3404], ["H", 0.3333, 1.0, 0.32], ["H", 0.1667, 0.1667, 0.32], ["H", 0.3333, 0.5, 0.32], ["H", 0.5, 0.8333, 0.32], ["H", 0.6667, 0.6667, 0.32], ["H", 0.6667, 0.1667, 0.32], ["H", 0.8333, 0.5, 0.32], ["H", 0.0, 0.8333, 0.32], ["H", 1.0, 0.3333, 0.32], ["Ga", 0.9969, 0.5002, 0.0006], ["Ga", 0.1712, 0.8374, 0.9991], ["Ga", 0.9989, 0.999, 0.9985], ["Ga", 0.1704, 0.3311, 0.9999], ["Ga", 0.3261, 0.6632, 0.9997], ["Ga", 0.3329, 0.1654, 0.0011], ["Ga", 0.4986, 0.5026, 0.9998], ["Ga", 0.664, 0.8306, 0.999], ["Ga", 0.4992, 0.9994, 0.002], ["Ga", 0.6645, 0.3332, 0.0017], ["Ga", 0.8344, 0.6645, 0.0011], ["Ga", 0.833, 0.166, 0.9988], ["N", 0.1629, 0.6686, 0.0126], ["N", 0.3339, 0.9997, 0.0138], ["N", 0.1651, 0.1611, 0.0134], ["N", 0.3326, 0.5008, 0.0132], ["N", 0.4977, 0.8305, 0.0124], ["N", 0.4976, 0.3351, 0.013], ["N", 0.6683, 0.6677, 0.0123], ["N", 0.8311, 0.9973, 0.0121], ["N", 0.6672, 0.1663, 0.0129], ["N", 0.8324, 0.4997, 0.0145], ["N", 0.0019, 0.8329, 0.0116], ["N", 0.0009, 0.3333, 0.0116], ["Ga", 0.1662, 0.6673, 0.0517], ["Ga", 0.333, 0.9998, 0.0524], ["Ga", 0.1661, 0.1656, 0.0519], ["Ga", 0.3331, 0.5, 0.0518], ["Ga", 0.4998, 0.8324, 0.0516], ["Ga", 0.4995, 0.3339, 0.0519], ["Ga", 0.6668, 0.667, 0.0517], ["Ga", 0.8332, 0.9995, 0.0512], ["Ga", 0.6675, 0.1668, 0.0519], ["Ga", 0.8336, 0.5003, 0.0526], ["Ga", 0.0009, 0.834, 0.0513], ["Ga", 0.0002, 0.3331, 0.0512], ["N", 0.0, 0.5, 0.0647], ["N", 0.1667, 0.8333, 0.0647], ["N", 0.0, 0.0, 0.0647], ["N", 0.1667, 0.3333, 0.0647], ["N", 0.3333, 0.6667, 0.0647], ["N", 0.3333, 0.1667, 0.0647], ["N", 0.5, 0.5, 0.0647], ["N", 0.6667, 0.8333, 0.0647], ["N", 0.5, 0.0, 0.0647], ["N", 0.6667, 0.3333, 0.0647], ["N", 0.8333, 0.6667, 0.0647], ["N", 0.8333, 0.1667, 0.0647], ["Ga", 0.0, 0.5, 0.1038], ["Ga", 0.1667, 0.8333, 0.1038], ["Ga", 0.0, 0.0, 0.1038], ["Ga", 0.1667, 0.3333, 0.1038], ["Ga", 0.3333, 0.6667, 0.1038], ["Ga", 0.3333, 0.1667, 0.1038], ["Ga", 0.5, 0.5, 0.1038], ["Ga", 0.6667, 0.8333, 0.1038], ["Ga", 0.5, 0.0, 0.1038], ["Ga", 0.6667, 0.3333, 0.1038], ["Ga", 0.8333, 0.6667, 0.1038], ["Ga", 0.8333, 0.1667, 0.1038], ["N", 0.1667, 0.6667, 0.1166], ["N", 0.3333, 1.0, 0.1166], ["N", 0.1667, 0.1667, 0.1166], ["N", 0.3333, 0.5, 0.1166], ["N", 0.5, 0.8333, 0.1166], ["N", 0.5, 0.3333, 0.1166], ["N", 0.6667, 0.6667, 0.1166], ["N", 0.8333, 1.0, 0.1166], ["N", 0.6667, 0.1667, 0.1166], ["N", 0.8333, 0.5, 0.1166], ["N", 0.0, 0.8333, 0.1166], ["N", 1.0, 0.3333, 0.1166], ["Ga", 0.1667, 0.6667, 0.1557], ["Ga", 0.3333, 1.0, 0.1557], ["Ga", 0.1667, 0.1667, 0.1557], ["Ga", 0.3333, 0.5, 0.1557], ["Ga", 0.5, 0.8333, 0.1557], ["Ga", 0.5, 0.3333, 0.1557], ["Ga", 0.6667, 0.6667, 0.1557], ["Ga", 0.8333, 1.0, 0.1557], ["Ga", 0.6667, 0.1667, 0.1557], ["Ga", 0.8333, 0.5, 0.1557], ["Ga", 0.0, 0.8333, 0.1557], ["Ga", 1.0, 0.3333, 0.1557], ["N", 0.0, 0.5, 0.1685], ["N", 0.1667, 0.8333, 0.1685], ["N", 0.0, 0.0, 0.1685], ["N", 0.1667, 0.3333, 0.1685], ["N", 0.3333, 0.6667, 0.1685], ["N", 0.3333, 0.1667, 0.1685], ["N", 0.5, 0.5, 0.1685], ["N", 0.6667, 0.8333, 0.1685], ["N", 0.5, 0.0, 0.1685], ["N", 0.6667, 0.3333, 0.1685], ["N", 0.8333, 0.6667, 0.1685], ["N", 0.8333, 0.1667, 0.1685], ["Ga", 0.0, 0.5, 0.2076], ["Ga", 0.1667, 0.8333, 0.2076], ["Ga", 0.0, 0.0, 0.2076], ["Ga", 0.1667, 0.3333, 0.2076], ["Ga", 0.3333, 0.6667, 0.2076], ["Ga", 0.3333, 0.1667, 0.2076], ["Ga", 0.5, 0.5, 0.2076], ["Ga", 0.6667, 0.8333, 0.2076], ["Ga", 0.5, 0.0, 0.2076], ["Ga", 0.6667, 0.3333, 0.2076], ["Ga", 0.8333, 0.6667, 0.2076], ["Ga", 0.8333, 0.1667, 0.2076], ["N", 0.1667, 0.6667, 0.2204], ["N", 0.3333, 1.0, 0.2204], ["N", 0.1667, 0.1667, 0.2204], ["N", 0.3333, 0.5, 0.2204], ["N", 0.5, 0.8333, 0.2204], ["N", 0.5, 0.3333, 0.2204], ["N", 0.6667, 0.6667, 0.2204], ["N", 0.8333, 1.0, 0.2204], ["N", 0.6667, 0.1667, 0.2204], ["N", 0.8333, 0.5, 0.2204], ["N", 0.0, 0.8333, 0.2204], ["N", 1.0, 0.3333, 0.2204], ["H", 0.3333, 1.0, 0.2408], ["H", 0.1667, 0.1667, 0.2408], ["H", 0.3333, 0.5, 0.2408], ["H", 0.5, 0.8333, 0.2408], ["H", 0.6667, 0.6667, 0.2408], ["H", 0.6667, 0.1667, 0.2408], ["H", 0.8333, 0.5, 0.2408], ["H", 0.0, 0.8333, 0.2408], ["H", 1.0, 0.3333, 0.2408], ["O", 0.9203, 0.1355, 0.7886], ["O", 0.2252, 0.8263, 0.8715], ["Zn", 0.2698, 0.9841, 0.8482], ["O", 0.0059, 0.322, 0.6402], ["Si", 0.0008, 0.3194, 0.6082], ["Zn", 0.7862, 0.6988, 0.8335], ["Si", 0.0865, 0.9261, 0.6175], ["Zn", 0.3115, 0.0524, 0.796], ["O", 0.0694, 0.3408, 0.6922], ["O", 0.6254, 0.6653, 0.809], ["O", 0.6755, 0.8782, 0.7619], ["Zn", 0.6766, 0.918, 0.8608], ["O", 0.1925, 0.8637, 0.814], ["O", 0.8025, 0.2704, 0.8147], ["O", 0.5992, 0.4716, 0.6925], ["Si", 0.2926, 0.723, 0.6647], ["O", 0.4804, 0.1752, 0.6552], ["Zn", 0.6623, 0.5456, 0.7839], ["O", 0.9722, 0.8083, 0.6375], ["Zn", 0.3913, 0.7793, 0.8826], ["Zn", 0.3555, 0.3308, 0.9488], ["Zn", 0.5812, 0.9869, 0.7575], ["O", 0.463, 0.4836, 0.5993], ["O", 0.536, 0.7118, 0.7219], ["Zn", 0.7535, 0.5612, 0.7209], ["O", 0.2696, 0.3391, 0.7212], ["O", 0.1849, 0.378, 0.8788], ["O", 0.8182, 0.4347, 0.7343], ["Zn", 0.2387, 0.7283, 0.8296], ["O", 0.0289, 0.1552, 0.9069], ["O", 0.3978, 0.8305, 0.7424], ["O", 0.1687, 0.8617, 0.5987], ["O", 0.1863, 0.3018, 0.965], ["O", 0.6361, 0.8123, 0.9608], ["Zn", 0.2855, 0.276, 0.6189], ["O", 0.4896, 0.0014, 0.9641], ["Zn", 0.0078, 0.1776, 0.9471], ["Si", 0.6892, 0.7854, 0.7375], ["Zn", 0.0846, 0.4101, 0.8503], ["O", 0.2085, 0.8878, 0.9615], ["O", 0.5703, 0.9588, 0.8852], ["O", 0.9894, 0.9593, 0.597], ["O", 0.9274, 0.8963, 0.7915], ["Zn", 0.8011, 0.7914, 0.616], ["Zn", 0.4792, 0.615, 0.8352], ["Zn", 0.6559, 0.9922, 0.9513], ["Zn", 0.1293, 0.1604, 0.8371], ["O", 0.6643, 0.3445, 0.5989], ["O", 0.5055, 0.0639, 0.781], ["Zn", 0.6028, 0.2122, 0.8074], ["O", 0.26, 0.5736, 0.7192], ["Zn", 0.7241, 0.8582, 0.7979], ["Zn", 0.4426, 0.6566, 0.9436], ["Zn", 0.3942, 0.4992, 0.8894], ["O", 0.2314, 0.1264, 0.8622], ["Zn", 0.1445, 0.5676, 0.9393], ["O", 0.9905, 0.2125, 0.837], ["Zn", 0.6418, 0.344, 0.6706], ["O", 0.3083, 0.3245, 0.6581], ["O", 0.5823, 0.2832, 0.8795], ["O", 0.3861, 0.3395, 0.9115], ["Zn", 0.2753, 0.1215, 0.6675], ["Zn", 0.9693, 0.6657, 0.6623], ["Si", 0.7199, 0.2744, 0.7219], ["O", 0.0592, 0.3783, 0.9276], ["Zn", 0.9692, 0.8952, 0.7017], ["O", 0.5163, 0.0174, 0.5985], ["O", 0.2831, 0.0564, 0.7562], ["O", 0.8123, 0.6357, 0.5962], ["O", 0.4641, 0.4658, 0.8561], ["Zn", 0.5989, 0.4209, 0.9043], ["O", 0.8728, 0.6969, 0.6924], ["Zn", 0.6928, 0.0164, 0.6153], ["Zn", 0.4059, 0.3949, 0.6924], ["Si", 0.3989, 0.7279, 0.7194], ["O", 0.8262, 0.1451, 0.962], ["O", 0.8597, 0.1828, 0.5964], ["O", 0.8471, 0.6092, 0.8085], ["O", 0.1584, 0.0312, 0.6978], ["O", 0.3967, 0.7231, 0.8447], ["Zn", 0.8705, 0.2334, 0.6689], ["Zn", 0.0509, 0.8915, 0.9418], ["O", 0.4295, 0.1391, 0.8289], ["O", 0.1841, 0.0654, 0.6339], ["O", 0.095, 0.6381, 0.9084], ["O", 0.1426, 0.3216, 0.5973], ["Zn", 0.2054, 0.135, 0.7307], ["O", 0.3607, 0.8659, 0.6467], ["Zn", 0.7079, 0.6386, 0.67], ["Zn", 0.0161, 0.7705, 0.792], ["Zn", 0.0106, 0.5277, 0.7472], ["O", 0.759, 0.2837, 0.6901], ["Zn", 0.4914, 0.2102, 0.7582], ["O", 0.3632, 0.1591, 0.9642], ["O", 0.7731, 0.8124, 0.8598], ["O", 0.3579, 0.189, 0.5957], ["Zn", 0.8235, 0.7352, 0.8895], ["O", 0.9899, 0.992, 0.9618], ["O", 0.0769, 0.7095, 0.7601], ["Zn", 0.1864, 0.4102, 0.6601], ["O", 0.0877, 0.5386, 0.8264], ["O", 0.4967, 0.5192, 0.9628], ["Zn", 0.4599, 0.6399, 0.6214], ["O", 0.7771, 0.4994, 0.6472], ["O", 0.3792, 0.0329, 0.919], ["O", 0.6792, 0.8531, 0.5984], ["O", 0.9942, 0.4589, 0.597], ["O", 0.9325, 0.326, 0.8806], ["Si", 0.3628, 0.0218, 0.9504], ["O", 0.9711, 0.515, 0.964], ["O", 0.8286, 0.6428, 0.9629], ["Zn", 0.9156, 0.1735, 0.7469], ["O", 0.7429, 0.1565, 0.7377], ["O", 0.1291, 0.6552, 0.6694], ["O", 0.6863, 0.3608, 0.966], ["Zn", 0.679, 0.6639, 0.9457], ["Zn", 0.5014, 0.177, 0.6152], ["Zn", 0.6299, 0.503, 0.6166], ["O", 0.9354, 0.6474, 0.8715], ["O", 0.7314, 0.0001, 0.8242], ["O", 0.0298, 0.8456, 0.9053], ["O", 0.7076, 0.6553, 0.7492], ["Si", 0.0798, 0.7465, 0.8892], ["O", 0.5821, 0.3512, 0.7853], ["Zn", 0.5282, 0.0273, 0.6607], ["O", 0.658, 0.6187, 0.9091], ["O", 0.0563, 0.3768, 0.7441], ["O", 0.793, 0.4708, 0.9213], ["Si", 0.8568, 0.1573, 0.8172], ["Zn", 0.2162, 0.1913, 0.8962], ["Si", 0.1624, 0.4027, 0.7191], ["O", 0.3485, 0.6883, 0.5976], ["O", 0.7106, 0.0724, 0.6515], ["O", 0.0376, 0.0935, 0.7512], ["Si", 0.0474, 0.3096, 0.8991], ["O", 0.635, 0.6639, 0.6385], ["O", 0.3888, 0.6474, 0.9077], ["Zn", 0.4534, 0.289, 0.8527], ["Zn", 0.9065, 0.4725, 0.893], ["Si", 0.8208, 0.4912, 0.9528], ["O", 0.2971, 0.6547, 0.964], ["Zn", 0.3353, 0.8457, 0.6092], ["Zn", 0.9013, 0.4775, 0.8176], ["O", 0.5576, 0.2305, 0.7229], ["O", 0.8093, 0.8859, 0.7172], ["Zn", 0.5309, 0.1047, 0.8919], ["O", 0.1626, 0.1307, 0.8006], ["Zn", 0.8539, 0.4918, 0.6133], ["Zn", 0.2517, 0.8702, 0.751], ["O", 0.3267, 0.6046, 0.6527], ["O", 0.3946, 0.7963, 0.691], ["Si", 0.0206, 0.0604, 0.783]]}, "definitions": "The barrier for holes is the channel's valence edge less the insulator's, and that for electrons is the insulator's conduction edge less the channel's. By our own rule, the glass's valence edge passes over one filled level for every 20 anions, which in oxides usually puts it 0.2 to 0.7 eV under the highest, and with nitrogen can put it further. Its conduction edge passes over up to as many empty levels that are spread over fewer than ten atoms.", "run_times": ["r²SCAN and HSE06 on the channel's crystal (4 atoms): 11 s on 16 vCPUs (Intel Xeon).", "melt, quench and vibrations of the glass with PET-MAD, 6 runs (132 atoms): 2,754 to 3,947 s each on 4 vCPUs (AMD EPYC).", "r²SCAN relaxation of the glass in the DFT code, 6 runs (132 atoms): 155 to 936 s each on 16 vCPUs (AMD EPYC, Intel Xeon).", "levels of the glass in the DFT code, once with HSE06 and twice with dielectric-dependent PBE0, 6 runs (132 atoms): 481 to 1,036 s each on 16 vCPUs (AMD EPYC, Intel Xeon).", "melt and quench of the insulator on the channel with PET-MAD, 10 runs (320 atoms): 1,332 to 3,681 s each on 16 vCPUs (AMD EPYC).", "r²SCAN relaxation of the stack in the DFT code, 10 runs (410 atoms): 461 to 967 s each on 16 vCPUs (AMD EPYC, Intel Xeon)."]}